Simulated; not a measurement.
{"step": "Mo(OH)F4* + H* → MoF4* + H2O*", "face": "Mo(110)", "about": "Part of a network of reactions for the thermal atomic layer deposition of Mo on itself. The slab was cut from the crystal at rev-vdW-DF2's lattice (a = 3.149 Å), and is 6.7 Å thick, with its lowest 50% of atoms held. In rev-vdW-DF2's tests of this slab with Cl, CO and an adatom, a finer k-mesh than the energies' moved an energy of adsorption by up to 0.03 eV (1.5%), a wider cell (where the site was the same) by 0.02 eV (0.8%), and more held layers by 0.02 eV (0.9%), where the percentages are of those energies' mean size. ", "method": "Plane-wave PAW DFT in our DFT code. rev-vdW-DF2 made the structures and vibrations, from starts that learned potentials proposed, and r²SCAN+rVV10, optB88-vdW and RPBE are single points on those structures. optB88-vdW is close kin to rev-vdW-DF2, so their agreement shows little, and RPBE has no dispersion, so it binds large fragments too weakly. A star marks what is adsorbed. Each fragment is alone in its cell on a clean face, where a film that grows is crowded and rough. Energies are electronic, with no zero-point energy unless they say so. The slab is Mo64, with its lowest 32 atoms held, in a cell of 1.12 nm² by 22.5 Å, with a dipole correction. Its k-mesh is 2×2 shifted for structures and 3×3 for energies, which are extrapolated from a Gaussian smearing of 0.2 eV. Each energy had a search for lower electronic states. rev-vdW-DF2's also tested for a magnet, and the other methods have spin only where it found one. Wavenumbers are with the slab held still, so by the reduced mass the stretch of a bond to one of its atoms is too low, by up to about half where that atom is much the lighter. Reactants and products are each at their lowest found, and apart, from runs that aren't among those timed here. Atoms count as bonded within 1.22 times the sum of their covalent radii plus 0.1 Å, and hollows of different stacking aren't told apart.", "search": "The learned potential PET-MAD began 36 scans and 80 guesses with the bonds half made, and refined the lowest, which it also tried at 24 other places. Another learned potential climbed from 32 copies of the lowest tops. DFT tried 3 of the lowest paths, and a lower one may exist. Moves between sites and conformers are taken to be faster than the step. One calculator jumped between all these structures, which is the likely cause of any warning on its trajectory's energy.", "known_errors": ["Against 15 barriers of small molecules on Ru, Rh, Ir and NiAl, derived from measurements (three are those of functionals that match molecular beams, one of them RPBE), the mean absolute error was 0.41 eV (46% of the mean size) in rev-vdW-DF2, 0.50 (55%) in r²SCAN+rVV10, 0.35 (39%) in optB88-vdW and 0.16 (18%) in RPBE. On average rev-vdW-DF2 put the 7 from the gas 0.56 eV (77%) too low, the 5 splittings on the surface 0.29 eV (31%) too low and the 3 recombinations 0.28 eV (22%) too high. In rev-vdW-DF2, 29 differences between them of over 0.2 eV (0.87 on average) were 58% off, and 86% had the right sign. So rev-vdW-DF2 missed our pass mark (0.2 eV and 25%, with differences under 50% off and 85% right in sign). RPBE met it. Trends between faces are barely tested. No measured case had a halogen, a precursor or a large ligand, or was on Mo or a silicide.", "In all 26 whole reactions that were checked against tabulated enthalpies (of metal halides, carbonyls and RuO₄), all four methods put the way from the gaseous precursor to the film too far uphill, by a mean 1.6 to 1.9 eV a molecule (47% to 57% of the mean size). Their spread doesn't show this error, and how it's shared among the steps is unknown.", "A random 162 steps were searched again on PET-MAD alone, about three times as hard and from another seed. In rev-vdW-DF2 its top was over 0.1 eV lower (about 14% of a typical barrier) in 24, and that much higher in 11. Only 10 of the lower ones were converged saddles that lead to the products, and those were at most 0.5 eV lower.", "As a test of the program alone, VASP made r²SCAN+rVV10 single points on the same structures for 1099 steps of smaller fragments without spin. Its barriers differed from our DFT code's by a mean 0.004 eV (0.6% of their mean size), and by at most 0.03."], "outcome": "The top is a saddle that was converged on DFT's forces, with a negative curvature along its mode. DFT relaxations from its two sides gave the structures before and after it. Those could stop at 0.05 eV/Å, so either may be a shelf and no true minimum.", "top_above_the_reactants_eV": {"rev-vdW-DF2": 1.8, "r²SCAN+rVV10": 1.93, "optB88-vdW": 1.82, "RPBE": 1.75, "range": "0.18 eV, 10% of their mean size (0.13 eV without RPBE)"}, "reaction_energy_eV": {"rev-vdW-DF2": 0.91, "r²SCAN+rVV10": 1.02, "optB88-vdW": 0.93, "RPBE": 0.69, "range": "0.33 eV, 37% of their mean size (0.11 eV without RPBE)", "signs": "agree"}, "rates": {"about": "By transition-state theory, at kT/h over the highest in free energy of the top and the two sides, with no tunnelling, diffusion or count of equivalent paths. Where two fragments meet, a constant is per site, and is to be multiplied by both coverages. The adsorbate's atoms vibrate harmonically on a rigid slab, with imaginary modes and those under 50 cm⁻¹ raised to that, which understates the entropy of what is loosely bound.", "°C": [200, 300, 400], "forward": {"rev-vdW-DF2_zero_point_change_to_the_top_eV": -0.07, "rev-vdW-DF2_prefactor_over_the_top_at_300_°C_per_s": "2.0e+13", "log10_rate_constant_per_s": {"rev-vdW-DF2": [-5.3, -2.0, 0.3], "r²SCAN+rVV10": [-6.7, -3.1, -0.6], "optB88-vdW": [-5.4, -2.1, 0.3], "RPBE": [-4.8, -1.6, 0.7], "range": [1.9, 1.5, 1.3], "range_without_RPBE": [1.4, 1.1, 0.9]}}, "backward": {"rev-vdW-DF2_zero_point_change_to_the_top_eV": -0.14, "rev-vdW-DF2_prefactor_over_the_top_at_300_°C_per_s": "2.7e+11", "log10_rate_constant_per_s": {"rev-vdW-DF2": [3.4, 4.8, 5.7], "r²SCAN+rVV10": [3.2, 4.6, 5.6], "optB88-vdW": [3.5, 4.9, 5.8], "RPBE": [1.5, 3.2, 4.4], "range": [2.0, 1.7, 1.4], "range_without_RPBE": [0.3, 0.3, 0.2]}}}, "in_rev-vdW-DF2": {"apart": {"Mo(OH)F4*": "Mo to 4 Mo; F to 1 Mo (×3); O to 2 Mo", "H*": "H to 3 Mo", "MoF4*": "Mo to 4 Mo; F to 1 Mo (×4)", "H2O*": "O to 1 Mo"}, "along_the_path": {"before": {"eV_against_the_top_on_the_structures_mesh": -1.63, "parting_Mo1–O6_Å": 2.26, "forming_O6–H8_Å": 2.36, "bonded": "Mo to 4 Mo; F to 1 Mo (×3); O to 2 Mo; H to 3 Mo"}, "top": {"eV_against_the_top_on_the_structures_mesh": 0.0, "parting_Mo1–O6_Å": 2.31, "forming_O6–H8_Å": 1.25, "bonded": "Mo to 4 Mo; F to 1 Mo (×3); O to 1 Mo; H to 1 Mo"}, "after": {"eV_against_the_top_on_the_structures_mesh": -1.2, "parting_Mo1–O6_Å": 3.73, "forming_O6–H8_Å": 0.97, "bonded": "Mo to 4 Mo; F to 1 Mo (×3); O to 1 Mo"}}, "at_the_top": {"bonds_to_the_slab_Å": {"Mo1–Mo(s)": [2.43, 3.09, 3.12, 3.29], "F2–Mo(s)": [2.17], "F4–Mo(s)": [2.1], "F5–Mo(s)": [2.1], "O6–Mo(s)": [2.35], "H8–Mo(s)": [2.06]}, "own_bonds_Å": {"Mo1–F2": 2.02, "Mo1–F3": 1.88, "Mo1–F4": 2.05, "Mo1–F5": 2.1, "Mo1–O6": 2.31, "O6–H7": 0.98, "O6–H8": 1.25}, "bader_charge_e": -1.41, "bader_charges_e": {"Mo1": 1.59, "F2": -0.67, "F3": -0.61, "F4": -0.67, "F5": -0.68, "O6": -1.1, "H7": 0.57, "H8": 0.16}, "work_function_eV": {"clean": 4.84, "with_it": 4.83}, "d_band_centre_of_the_bonded_atoms_when_clean_eV": -0.21, "largest_move_of_a_slab_atom_Å": 0.19, "wavenumbers_cm-1": "1306i 66 81 111 127 170 208 218 240 270 296 310 341 360 366 377 386 417 457 606 711 909 1261 3553", "structure_Å": "Mo1 0.00 0.00 2.20; F2 1.97 -0.44 2.25; F3 -1.35 -0.68 3.33; F4 1.03 1.77 2.16; F5 -1.39 1.57 2.21; O6 0.32 -2.29 2.22; H7 0.14 -2.82 3.02; H8 1.38 -2.56 1.62; Mo(s) -0.69 -0.67 -0.03; Mo(s) -1.69 1.94 0.16; Mo(s) 2.16 -0.69 0.10; Mo(s) 1.15 1.96 0.07; Mo(s) 0.22 -3.24 0.07"}}, "notes_on_the_results": {"doubts": ["The minimum just after the top lies 0.32 eV below the products apart, so the way back from there is that much higher."]}, "run_times": ["a search for a fragment's poses with the learned potential PET-MAD (71 atoms): 882 s on 16 vCPUs (AMD EPYC).", "a search for a step's saddles with the learned potential PET-MAD (72 atoms): 3,340 s on 16 vCPUs (AMD EPYC).", "rev-vdW-DF2 search for a saddle and its ends in our DFT code, with the learned potential PET-MAD choosing the steps, 2 runs (72 atoms): 784 to 2,950 s each on 16 vCPUs (AMD EPYC).", "rev-vdW-DF2 relaxation of a slab in our DFT code (64 atoms): 29 s on 16 vCPUs (AMD EPYC).", "rev-vdW-DF2 single point on a slab in our DFT code, with a search for lower electronic states, 3 runs (64 to 72 atoms): 19 to 328 s each on 16 vCPUs (AMD EPYC).", "r²SCAN+rVV10 single point on a slab in our DFT code, with a search for lower electronic states, 2 runs (64 to 72 atoms): 123 to 206 s each on 16 vCPUs (AMD EPYC).", "optB88-vdW single point on a slab in our DFT code, with a search for lower electronic states, 2 runs (64 to 72 atoms): 37 to 73 s each on 16 vCPUs (AMD EPYC).", "RPBE single point on a slab in our DFT code, with a search for lower electronic states, 2 runs (64 to 72 atoms): 32 to 62 s each on 16 vCPUs (AMD EPYC).", "searches for saddles and their ends with a learned potential, and not DFT (72 atoms): 15 s on one shared H100.", "rev-vdW-DF2 force constants of an adsorbate by finite differences in our DFT code, 2 runs (72 atoms): 388 to 497 s each on 16 vCPUs (AMD EPYC)."]}